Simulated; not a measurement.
{"formula": "RbNpSn2Br8", "space_group": "P2/m", "property": "Mössbauer parameters", "of": {"nucleus": "119Sn"}, "method": {"name": "r²SCAN", "program": "dft", "known_error": "In our tests its isomer shifts missed 27 measured ones by 0.12 mm/s on average, and its splittings were typically a quarter off, and too large for tin(II)."}, "notes": ["The parameters are for atoms at rest. Velocities are for the γ ray of 23.87 keV. They are calculated without the U, on the structure and in the magnetic order that r²SCAN+U gave. The splitting has the sign of eQVzz, for the excited level's tabulated quadrupole moment Q of −132 mb (Stone, IAEA, INDC(NDS)-0833, 2021).", "The hyperfine field rests on the calculated magnetic order, leaves out its orbital and dipolar parts, and isn't given as a value. At Sb in Pd₂MnSb it was 15% too large (Phys. Rev. C 13, OSTI 7362589).", "The isomer shift is against CaSnO₃ or SnO₂, from the density at the nucleus by a straight line that is fitted to the measured shifts of 27 sites. How well it ranks similar crystals hasn't been tested.", "Spin–orbit coupling is left out, which can move the gradients at and beside Np and Sn. In our tests it moved some heavy elements' by next to nothing, and Bi's in Bi₂Se₃ by over half.", "The gradients are those of the magnetic state, whose order, uneven filling of the orbitals or slight distortion can give a site a gradient or an asymmetry that the structure's symmetry forbids.", "Where the asymmetry is near 1, the signs and Vzz's axis say little.", "The remaining notes are on the crystal's structure and ground state.", "The ground state's moments on neptunium are the spins alone, without the orbital moments that spin–orbit coupling brings. The real moments on neptunium, and their order, may be quite different, or they may vanish.", "With spin–orbit coupling a gap in r²SCAN+U is usually too narrow, so it needn't be nearer the real one than the gap without.", "r²SCAN+U can choose the wrong magnetic order, or give one to a crystal that really has none."], "caution": "The crystal's structure or ground state is in some doubt; see the notes after the results.", "structure": {"cell": {"a": 6.952, "b": 9.177, "c": 7.174, "beta": 91.19}, "sites": [["Rb", "1a", 0, 0, 0], ["Np", "1b", 0, 0.5, 0], ["Sn", "2l", 0.5, 0.246, 0.5], ["Br", "2m", 0.2704, 0, 0.6174], ["Br", "2n", 0.2406, 0.5, 0.6686], ["Br", "4o", 0.2584, 0.2797, 0.1538]], "relaxed_in": "r²SCAN+U (U = 1 eV on Np)", "starting_structure": "a calculated one from the Alexandria database"}, "values": {"sites": {"Sn": {"isomer_shift_mm_per_s": 4.2, "quadrupole_splitting_mm_per_s": 0.33, "Vzz_1e21_V_per_m2": -3.56, "asymmetry": 0.83, "Vzz_axis": "along b", "contact_hyperfine_field_T": null}}}, "ground_state": {"method": "r²SCAN+U", "program": "dft", "energy_above_hull_meV_per_atom": 68, "magnetic_order": "ferromagnetic", "kind_of_order_is_decided_in_this_method": false}, "notes_on_the_results": {"notes": ["At Sn the calculation gives a contact hyperfine field of −2.0 T, counted as positive along the crystal's net spin moment.", "By Löwdin's projections, Sn's valence shell holds 1.96 s and 1.37 p electrons, of which the p orbital along the axis of Vzz holds 0.48 electrons, and the two across it 0.44 each on average. These counts move charge from anions to cations, so they compare only between sites with like neighbours, and to about 0.03 electron. In our tests an imbalance of under 0.2 electron followed the gradient poorly. In a few test crystals an s electron was worth about +3.6 mm/s of shift, and a p electron −0.4.", "The remaining notes are on the crystal's structure and ground state.", "The magnetic order is undecided, since the lowest states are too close to rank with confidence.", "The gap depends on the order: in r²SCAN+U and on the same k-points, another state, with opposed spins and no net moment, has a gap that is 0.13 eV wider.", "The electrons with a U may settle in several states, and this is the lowest that a search found in this cell."]}, "run_times": {"this_property": ["r²SCAN single point (12 atoms, 24 k-points, spin-polarised): 60 s on 4 vCPUs (Intel Xeon).", "r²SCAN single point, 2 runs (12 atoms, 96 k-points, spin-polarised): 40 to 51 s each on 16 vCPUs (Intel Xeon).", "r²SCAN single point with electric field gradients (12 atoms, 96 k-points, spin-polarised): 35 s on 16 vCPUs (Intel Xeon).", "Together these used 38 vCPU-minutes."]}}